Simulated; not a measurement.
{"formula": "NpBe2Si2", "space_group": "P4/nmm", "property": "electric field gradients and quadrupole couplings", "method": {"name": "r²SCAN", "program": "dft", "known_error": "In our tests on 74 crystals, none a known magnet or with a U, 83 quadrupole couplings lay typically 10% from the measured ones, but small ones can be far off, and in four salts with nearly degenerate d orbitals Fe's Mössbauer splittings were mostly 1.6 to 3 times too large."}, "notes": ["The gradients are for atoms at rest. Vzz is the tensor's principal value of largest size. A coupling is the size of eQVzz/h, for the isotope's tabulated quadrupole moment Q (Stone, IAEA, INDC(NDS)-0833, 2021). A site's number counts its element's sites in the structure's order.", "Spin–orbit coupling is left out, which can move the gradients at and beside Np. In our tests it moved some heavy elements' by next to nothing, and Bi's in Bi₂Se₃ by over half.", "The gradients are those of the magnetic state, whose order, uneven filling of the orbitals or slight distortion can give a site a gradient or an asymmetry that the structure's symmetry forbids. Where it makes a site's atoms differ, the largest is given. An NQR line leaves out the hyperfine field of that order, which would split it.", "The remaining notes are on the crystal's structure and ground state.", "A partly filled 5f shell has several states in r²SCAN, and a calculation can end in one that is up to 0.1 eV per atom above the lowest, with another gap and another ranking of the magnetic orders. In our tests, r²SCAN's volumes for metals with moments on uranium, plutonium or americium ran from 6% too small to 15% too large.", "The ground state's moments on neptunium are the spins alone, without the orbital moments that spin–orbit coupling brings. The real moments on neptunium, and their order, may be quite different, and in many such metals they vanish.", "DFT can miss strong correlation in the 5f bands of neptunium, so the real states at the Fermi level may be quite different.", "r²SCAN can give a metal moments that are too large, or that the real one lacks, and can choose the wrong order."], "caution": "Some of these results are doubtful; see the notes after them.", "structure": {"origin_choice": 2, "cell": {"a": 3.928, "c": 9.301}, "sites": [["Np", "2c", 0.25, 0.25, 0.2511], ["Be", "2a", 0.75, 0.25, 0], ["Be", "2c", 0.25, 0.25, 0.6278], ["Si", "2b", 0.75, 0.25, 0.5], ["Si", "2c", 0.25, 0.25, 0.8696]], "relaxed_in": "r²SCAN", "starting_structure": "a calculated one from the Open Quantum Materials Database"}, "values": {"sites": {"Np": {"Vzz_1e21_V_per_m2": null}, "Be1": {"Vzz_1e21_V_per_m2": -0.28, "asymmetry": 0.0, "Vzz_axis": "along c", "isotope": "9Be", "quadrupole_coupling_size_MHz": 0.354, "highest_NQR_line_MHz": 0.177}, "Be2": {"Vzz_1e21_V_per_m2": -0.01}, "Si1": {"Vzz_1e21_V_per_m2": -5.05, "asymmetry": 0.02}, "Si2": {"Vzz_1e21_V_per_m2": 0.99, "asymmetry": 0.03}}}, "ground_state": {"method": "r²SCAN", "program": "dft", "energy_above_hull_meV_per_atom": 16, "magnetic_order": "ferromagnetic", "kind_of_order_is_decided_in_this_method": false}, "notes_on_the_results": {"notes": ["In 10²¹ V/m², Vzz comes out as +10.3 (asymmetry 0.26) at Np. That isn't given as a value, since the f shell may be partly filled, and this calculation can't be relied on for which of its orbitals are filled.", "At Si1 and Si2, a coarser mesh of k-points may change the gradient by up to a quarter, or by 0.04 × 10²¹ V/m² where it is small.", "At Be2 the asymmetry comes out as 0.32, with Vzz at right angles to c, and 9Be's coupling and highest NQR line as 0.012 and 0.006 MHz. Only Vzz is given as a value, and it shows only that the gradient is near zero, since in a metal so small a one may be mostly the k-mesh's noise.", "The remaining notes are on the crystal's structure and ground state.", "The magnetic order is undecided, since an order that lay near or below parallel spins in rougher runs has no final run on this structure.", "A distortion to a lower symmetry strains the crystal by up to 0.3%, which is averaged out in the structure that is given."]}, "run_times": {"this_property": ["r²SCAN single point with electric field gradients, 2 runs (20 atoms, spin-polarised): 1.9 min (300 k-points) and 2.8 min (640 k-points) on 16 vCPUs (Intel Xeon)."]}}